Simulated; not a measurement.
{"formula": "BiGa2S4", "space_group": "P4/nnc", "property": "point defect", "of": {"defect": "P on S's site"}, "method": {"name": "r²SCAN supercell at one k-point, searched from several starting structures in PBEsol, corrected for its size, and set against HSE06's band edges", "program": "VASP 6.6.1, with our DFT code for the band edges and the permittivity, and pydefect 0.10.1 for the correction", "known_error": "Twenty-four acceptors' levels were 0.26 eV from measured ones on average, and mostly too deep, and localised holes were up to 0.8 eV too deep; formation energies were 0.5 eV off for Schottky and Frenkel pairs, nearly all in halides, and a like calculation of neutral oxygen vacancies was 0.8 eV off."}, "notes": ["Charges from +1 to −1 were calculated, in a supercell of 56 atoms whose images lie 10.7 Å apart. There, at one mean-value k-point, away from Γ, VASP relaxed eight defect structures with PBEsol, and then, with r²SCAN, the best at each charge that the defect held. A relaxation stops, often at its first step in the second functional, once it is predicted to gain under 4 meV more in the first or 8 meV in the second, and that gain is counted. One that runs out of steps may have up to 50 meV left. The size correction (after Kumagai and Oba) uses a static permittivity of 9.1 to 17.3 by axis.", "The remaining notes are on the crystal's structure and ground state.", "Without spin–orbit coupling, the gap in r²SCAN of a compound of Pb, Bi or Po can be far wider than the real one, as it is in PbTe and Bi₂Te₃.", "With spin–orbit coupling a gap in r²SCAN is usually too narrow, so it needn't be nearer the real one than the gap without."], "caution": "Some of these results are doubtful; see the notes after them.", "structure": {"origin_choice": 2, "cell": {"a": 7.594, "c": 12.113}, "sites": [["Bi", "4e", 0.25, 0.25, 0.1201], ["Ga", "4c", 0.25, 0.75, 0.75], ["Ga", "4d", 0.25, 0.75, 0], ["S", "16k", 0.0891, 0.5903, 0.6252]], "relaxed_in": "r²SCAN", "starting_structure": "a calculated one from the Materials Project"}, "values": {"host_band_gap_eV": 3.3, "stable_charges": [1, 0, -1], "transition_levels": [{"charges": "+1/0", "above_valence_band_eV": null, "below_conduction_band_eV": null}, {"charges": "0/-1", "above_valence_band_eV": 0.91, "below_conduction_band_eV": 2.39, "kind": "hole localised at the defect"}], "formation_energy_with_fermi_level_at_valence_band_top_eV": {"+1": 0.88, "0": 1.49, "-1": 2.4}, "formation_energy_with_fermi_level_in_mid_gap_eV": 0.75, "growth_for_these_energies": {"favours_the_defect": "most", "chemical_potentials_from_elements_at_0_K_eV": {"P": 0.0, "S": -0.73}, "in_equilibrium_with": ["elemental Bi", "elemental P", "solid GaP from the Materials Project"]}, "unpaired_electrons": {"+1": 0, "0": 1, "-1": 0}}, "ground_state": {"method": "r²SCAN", "program": "our DFT code", "energy_above_hull_meV_per_atom": 0, "magnetic_order": "none"}, "notes_on_the_results": {"notes": ["Aligned by the mean electrostatic potential, HSE06's valence-band top lies 0.26 eV below r²SCAN's, and its conduction-band bottom 0.16 eV above r²SCAN's, whose gap is 2.88 eV with the supercell's settings. These values leave out spin–orbit coupling, which narrows the ground state's gap by 0.84 eV. Unless it is said below, a deep level stays put while those edges move, so its depth changes by that edge's shift.", "The level (+1/0) isn't settled, since if the localised hole comes out too deep, it comes out too near the valence band. The crossing (+1/−1) doesn't depend on that, and lies 0.76 eV above the valence-band top. At the level (0/−1) the hole is localised on and around one P (one with 1 Bi and 2 Ga neighbours). Its energy is taken from the orbital that it empties, in the distorted cell with that orbital filled, since r²SCAN would spread it out, and moves with the valence-band top from r²SCAN to HSE06. In our tests holes that spread this far over their neighbours came out 0.2 to 0.3 eV too deep in a cell of the usual size.", "At a charge of −1, it has 2 Ga at 2.31 Å and 1 Bi at 2.70 Å, where S had 2 Ga at 2.29 Å and 1 Bi at 2.85 Å. At a charge of +1, it has 2 Ga at 2.34 Å and 1 Bi at 2.64 Å, where S had 2 Ga at 2.29 Å, and lies 0.3 Å off the site, and 2 Bi atoms have moved 0.7 to 0.8 Å off their sites. At a charge of 0 the defect has the localised hole. 30% of its orbital is on one P, with 22% on one Bi and 17% on one S, up to 5.6 Å away. The P's 2 bonds to Ga, of 2.31 Å, lengthen by 0.02 Å, and its bond to Bi, of 2.70 Å, lengthens by 0.03 Å.", "The following capture's numbers are only for information, and aren't settled, since the carrier is loosely trapped, and in GaN such a one's emission came out 0.8 eV too low. At a charge of 0 the defect can capture an electron from the conduction-band bottom, which frees 2.39 eV. The atoms then move, by 4.7 amu^½ Å in mass-weighted distance, and give 0.46 eV to phonons, so the emission peaks at 1.93 eV. Of that relaxation, 0.16 eV is the correction for the cell's size, mostly for the ions' polarisation beyond it. The motion and its forces are only those within the cell. By the forces that set off that motion, the phonons' mean energy is 26 meV, and so the Huang–Rhys factor is 18. That makes the band 0.26 eV wide at half its height in the cold, and 0.38 eV at 300 K. The two states' parabolas cross 2.0 eV up, which is the classical barrier to capture without light. Any error in HSE06's gap passes into these energies.", "By this method a hole also traps itself in the perfect crystal, by perhaps 0.29 eV, so no more than the rest of its depth binds it to the defect.", "These numbers aren't settled, and are only for information. Counted from the valence-band top, the runs put the level (+1/0) at 0.60 eV.", "With the Fermi level less than 0.90 eV below the conduction-band bottom its energy is below zero, so it would form until it had pushed the Fermi level back.", "The charge 0 is stable by only 0.15 eV, which is within this method's error, so it may not be stable at all. Only the nearest neighbours are listed, so longer bonds may be left out. In such a compound of Bi, HSE06's gap may be too wide as well as too narrow, and the levels' depths err with it. The edges' error also passes into the formation energies of charged states, and of those with a shallow or localised carrier."]}, "run_times": {"this_property": ["Our DFT code, r²SCAN single point (28 atoms, 18 k-points): 13 s on 4 vCPUs (Intel Xeon 6975P-C).", "Our DFT code, HSE06 single point with band energies (28 atoms, 18 k-points, bands at 4 k-points): 2.9 min on 32 vCPUs (AMD EPYC).", "Our DFT code, r²SCAN single point with band energies (28 atoms, 32 k-points, bands at 4 k-points): 20 s on 4 vCPUs (Intel Xeon 6975P-C).", "Our DFT code, r²SCAN DFPT Γ-point phonons, permittivity and Born charges with their ground state (28 atoms, 18 k-points, further k-points of its own for the field's response): 98 s on 16 vCPUs (AMD EPYC).", "pydefect, finite-size charge corrections, 34 runs: 2 to 4 s each on 4 vCPUs (AMD EPYC), summing to 1.7 min.", "Its runs, timed or not, include those on the perfect crystal, and any on an element, but not those behind its hull of competing phases."]}}